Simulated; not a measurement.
{"formula": "TaGeSi", "space_group": "P3_212", "property": "Bader charges", "method": {"name": "r²SCAN, with Bader's analysis of the density", "program": "our DFT code", "known_error": "In our tests on over 100 crystals, our DFT code's and VASP's mean charges of an element differed by 0.01 e in the median, and by about 0.3 e at most, in perchlorates, where our DFT code's match a calculation with all the electrons."}, "notes": ["A Bader charge is not an oxidation state: in a salt it's usually smaller, and in an alloy it also counts how the atoms share the space.", "Our own script averages the atoms' charges, and gives any maximum of the density on a bond between two like atoms of a non-metal or metalloid to those atoms.", "Electrons between the atoms, as in an electride, count as an atom's unless the density has a maximum there.", "The values leave out spin–orbit coupling."], "structure": {"cell": {"a": 4.873, "c": 6.654}, "sites": [["Ta", "3a", 0.1643, 0.8357, "2/3"], ["Ge", "3a", 0.5051, 0.4949, "2/3"], ["Si", "3a", 0.8271, 0.1729, "2/3"]], "relaxed_in": "r²SCAN", "starting_structure": "a calculated one from the Materials Project"}, "values": {"mean_charges_e": {"Ta": 1.0, "Ge": -0.54, "Si": -0.46}, "mean_basin_volumes_Å3": {"Ta": 14.2, "Ge": 16.0, "Si": 15.4}}, "ground_state": {"method": "r²SCAN", "program": "our DFT code", "energy_above_hull_meV_per_atom": 84, "magnetic_order": "none"}, "run_times": {"this_property": ["Our DFT code, r²SCAN single point with Bader charges (9 atoms, 648 k-points): 29 s on 4 vCPUs (AMD EPYC)."]}}